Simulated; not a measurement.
{"formula": "LaFe2Ga3", "space_group": "Cmcm", "property": "electric field gradients and quadrupole couplings", "method": {"name": "r²SCAN", "program": "dft", "known_error": "In our tests on 74 crystals, none a known magnet or with a U, 83 quadrupole couplings lay typically 10% from the measured ones, but small ones can be far off, and in four salts with nearly degenerate d orbitals Fe's Mössbauer splittings were mostly 1.6 to 3 times too large."}, "notes": ["The gradients are for atoms at rest. Vzz is the tensor's principal value of largest size. A coupling is the size of eQVzz/h, for the isotope's tabulated quadrupole moment Q (Stone, IAEA, INDC(NDS)-0833, 2021). A site's number counts its element's sites in the structure's order.", "The gradients are those of the magnetic state, whose order, uneven filling of the orbitals or slight distortion can give a site a gradient or an asymmetry that the structure's symmetry forbids. Where it makes a site's atoms differ, the largest is given. An NQR line leaves out the hyperfine field of that order, which would split it.", "The remaining notes are on the crystal's structure and ground state.", "r²SCAN puts the magnetic metals Cr, Fe and Co too low in energy beside many of their compounds, so one that has been made can seem unstable, most of all where that element is among its competing phases.", "r²SCAN can give a metal moments that are too large, or that the real one lacks, and can choose the wrong order."], "caution": "Some of these results are doubtful; see the notes after them.", "values": {"sites": {"La": {"Vzz_1e21_V_per_m2": -11.0, "asymmetry": 0.49, "isotope": "139La", "quadrupole_coupling_size_MHz": 54.6, "highest_NQR_line_MHz": 11.4}, "Fe": {"Vzz_1e21_V_per_m2": -5.54, "asymmetry": 0.42}, "Ga1": {"Vzz_1e21_V_per_m2": -6.6, "asymmetry": 0.16, "Vzz_axis": "along a", "isotope": "69Ga", "quadrupole_coupling_size_MHz": 27.3, "highest_NQR_line_MHz": 13.7}, "Ga2": {"Vzz_1e21_V_per_m2": -7.97, "asymmetry": 0.21, "Vzz_axis": "at 35° to its shortest bond (to Fe)", "isotope": "69Ga", "quadrupole_coupling_size_MHz": 33.0, "highest_NQR_line_MHz": 16.6}}}, "structure": {"cell": {"a": 10.18, "b": 8.16, "c": 5.128}, "sites": [["La", "4c", 0, 0.1774, 0.25], ["Fe", "8e", 0.2934, 0, 0], ["Ga", "4c", 0, 0.5662, 0.25], ["Ga", "8g", 0.1932, 0.7759, 0.25]], "relaxed_in": "r²SCAN", "starting_structure": "a calculated one from the Alexandria database"}, "ground_state": {"method": "r²SCAN", "program": "dft", "energy_above_hull_meV_per_atom": 114, "magnetic_order": "antiferromagnetic"}, "notes_on_the_results": {"notes": ["By Löwdin's projections, Ga1's p orbital along the axis of Vzz holds 0.90 electrons, and the two across it 0.76 each on average; Ga2's p orbital along the axis of Vzz holds 0.96 electrons, and the two across it 0.76 each on average. These counts move charge from anions to cations, so they compare only between sites with like neighbours, and to about 0.03 electron. In our tests an imbalance of under 0.2 electron followed the gradient poorly.", "At La and Fe, a coarser mesh of k-points may change the gradient by up to a quarter, or by 0.04 × 10²¹ V/m² where it is small."]}, "run_times": {"this_property": ["r²SCAN single point with electric field gradients, 2 runs (12 atoms, spin-polarised): 83 s (448 k-points) and 88 s (896 k-points) on 16 vCPUs.", "r²SCAN single point (12 atoms, 448 k-points, spin-polarised): 54 s on 16 vCPUs (AMD EPYC).", "Together these used 60 vCPU-minutes."]}}